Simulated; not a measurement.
{"formula": "Ca4Ru", "space_group": "Ibam", "property": "optical response and colour of a metal", "method": {"name": "r²SCAN+rVV10", "program": "dft", "known_error": "In our tests on 21 metals, its reflectance near 633 nm missed the measured one by 4 percentage points in the median, but by 19 to 28 in copper, TiN and AuAl₂, and in an earlier test by 38 in VN."}, "notes": ["The spectrum is that of independent particles, without local fields or spin–orbit coupling. The free electrons' damping isn't calculated, but taken as 0.1 eV. The transitions between bands are smeared by 0.1 eV, and their lifetimes, which would smooth peaks and dips, are left out.", "A reflectance is a flat surface's at normal incidence, and the colour is that of its mirror reflection in daylight. They and ε are means over polarisations. The film is free-standing and has that mean ε, and the sunlight is AM1.5G. The sphere is far smaller than the wavelength, and a value for a range is a mean over photon energy.", "Local fields would change ε most for light polarised perpendicular to its layers.", "The lowest plasmon is taken as the first energy at which ε₁ rises through zero with an ε₂ under 2, or under 5 if that zero is sharp. The strongest peak of energy loss can lie far higher. Over 8 eV ε₁ often grazes zero, so the plasmon can be many eV wide, and another zero could have counted. Its energy hasn't been tested against measurement."], "values": {"unscreened_plasma_energy_of_free_electrons_eV": 3.67, "least_unscreened_plasma_energy_over_polarisations_eV": 3.45, "polarisation_of_plasmon_and_onset": "along c", "lowest_plasmon_eV": 8.14, "interband_onset_eV": null, "reflectance_percent": {"450 nm": 51, "550 nm": 55, "633 nm": 58, "650 nm": 57}, "permittivity_at_633_nm": {"ε1": -6.0, "ε2": 10}, "interband_ε2": {"0.5 eV": 37, "0.75 eV": 27, "1 eV": 18, "1.25 eV": 14, "1.5 eV": 12, "2 eV": 9.7, "3 eV": 4.7, "5 eV": 2.5}, "plasmonic_quality_−ε1/ε2_at_633_nm": 0.57, "colour_CIELAB": {"L*": 79, "a*": 2, "b*": 5, "C*": 5}, "sunlight_absorbed_by_an_opaque_piece_percent": 40, "daylight_through_a_10_nm_film_percent": 46, "width_of_hyperbolic_range_eV": 0.0, "absorption_of_a_small_sphere_in_water_um2_per_um3": {"400 to 700 nm": 40, "700 to 1350 nm": 9.4}, "mean_interband_ε2_from_800_to_2500_nm": 21}, "structure": {"cell": {"a": 7.249, "b": 14.322, "c": 6.469}, "sites": [["Ca", "8j", 0.1421, 0.1583, 0], ["Ca", "8j", 0.2024, 0.4279, 0], ["Ru", "4a", 0, 0, 0.25]], "relaxed_in": "r²SCAN+rVV10", "starting_structure": "a calculated one from the Alexandria database"}, "ground_state": {"method": "r²SCAN+rVV10", "program": "dft", "energy_above_hull_meV_per_atom": 100, "magnetic_order": "none"}, "notes_on_the_results": {"notes": ["The free electrons' plasma energy is 3.67 eV (3.5 along a, 3.4 along b and 4.0 along c). The plasmon is given for light polarised along c, where the crystal conducts best. That polarisation's ε₁ first rises through zero at 5.65 eV, but with an ε₂ of 2.2 that is too damped to count as a plasmon. With such a loss a zero counts only if its width is under a fifth of its energy, and this one's width is 4.31 eV. The lowest zero that is sharp, or has little loss, is the plasmon at 8.14 eV.", "For light polarised along c, the ε₂ of the transitions between bands is already over 1 at 0.3 eV, the lowest energy that is looked at, so no onset is given. A clear window, in which it stays under 1 just above the plasmon, is looked for only where the plasmon lies under 5 eV.", "At 633 nm, depending on the polarisation, it reflects 59% along a, 60% along b and 55% along c, a contrast of 6 points by the unrounded values.", "Between 0.5 and 5 eV, a small sphere of it in water absorbs with its most prominent peak at 4.88 eV, where its cross-section for each volume is 111 μm² per μm³ and ε is −1.6 + 2.9i for the polarisation that absorbs most. The sphere's plasmon needs ε₁ near −3.5 and a small ε₂.", "From 5.65 eV to 5.90 eV, ε₁ is negative for one polarisation and positive for another. But to count as hyperbolic it has to be larger in size than ε₂ in both, and no such range is 0.05 eV wide. Within that stretch it comes nearest at 5.80 eV, where ε is −1.1 + 3.1i along a, −0.48 + 2.6i along b and 0.07 + 2.5i along c."]}, "run_times": {"this_property": ["r²SCAN+rVV10 single point with independent-particle optics (10 atoms, 200 k-points, 100-point k-mesh for the optics, 198 bands, k·p interpolation between the k-points): 51 s on 16 vCPUs (AMD EPYC)."]}}